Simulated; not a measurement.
{"material": "amorphous Si₂N₂O", "defect": "Ag in place of Si", "method": "These results are calculated by density functional theory, in the hybrid HSE06 unless a key names another functional. The film is modelled by 6 periodic cells, with no surface, which were chosen from 32 for a low energy, a wide gap and few dangling bonds. First the learned potential PET-MAD-S 1.6 quenched 1 from the melt at about 60 K/ps, with springs to keep hot anions from pairing; learned NEP potentials quenched 5 from the melt at about 4 K/ps and a chosen density, with springs against gas molecules, and the learned PET-MAD-S 1.6 annealed those. r²SCAN then aged each by keeping whichever of over 100 local disturbances lowered it, and r²SCAN+rVV10 relaxed it to zero stress. Plain r²SCAN then relaxed its atoms once more. Each site is a random Si atom of a cell. The film only relaxes about the defect, and isn't melted or annealed with it, so an impurity that was there during growth may be bonded otherwise. Our plane-wave PAW DFT code relaxed each charge at fixed volume and spin, first in r²SCAN (500 eV) from distorted starts and from the neighbouring charges' structures, and then in HSE06 (450 eV) from the best of those, at the k-point (¼, ¼, ¼), with Γ too for the band edges. Spin–orbit coupling and zero-point motion are left out. Charged cells have Kumagai and Oba's correction, and vertical levels that of Gake et al., both in our own code, with the film's dielectric constants from perturbation theory in r²SCAN, at Γ in one to three of its cells. A carrier that is trapped away from the defect gets a point charge of its own, even in a neutral cell. Where such a neutral has one pair and no spin, the defect's point charge is shifted by the dipole of the ions' moves. With a distant carrier the correction is rough, and can be off by more than the error stated below.", "known_error": "In our tests, mostly on vacancies, H and main-group guests in oxides and nitrides, a site's thermodynamic level in HSE06 moved by 0.05 eV in VASP at the same structures (root mean square), by 0.2 in a cell four times as large, and by 0.2 with 60% more starts, which moved a mean of six sites by 0.1. Most hardly moved, and a few by 1 eV or more. Those starts moved HSE06's vertical levels by 0.4 eV, and formation energies in both HSE06 and r²SCAN by 0.2, apart from two sites in Si₃N₄. Where we compared them, HSE06's gaps of such cells lay from about 1.5 eV under measured ones (SiO₂ and AlN) to about 1 over (Nb₂O₅), so whether a level near an edge is in a real film's gap isn't settled.", "check_against_measurements": "We found no measured level of an identified defect in an amorphous nitride. In HSE06, eleven vertical levels in amorphous oxides were 0.9 eV from measured absorption, photoemission and detrapping energies (root mean square), which misses our bar of 0.6, though an absorption also has the attraction that these leave out. The error in a change was 1.2 eV, against 2.1 for predicting none. HSE06's thermodynamic levels in two silicate glasses failed against redox potentials in melts: under 80% of pairs were in order, and changes were worse than predicting none. A melt compensates each charge and these cells don't, and the errors follow the defect's charge, by about 1 eV for each unit.", "definitions": "A level is the Fermi level at which two relaxed charges are equal in energy, whatever barrier lies between them. A vertical level keeps the atoms of its first charge, and has no attraction between electron and hole. Each method's edges are its own highest filled and lowest empty levels of the same cell with nothing added. They can be tail states, and they and the film's own traps can lie on the miscoordinated atoms that a fast quench leaves. U is the level at which a charge gains an electron less that at which it loses one. It is given only at sites where every carrier is on or beside the defect, and the spin on the Ag changes in both steps with no bond between anions made or broken, so its mean needn't be the difference of the mean levels. A carrier counts as spread if under about half of it lies in a sphere of 15 atoms' volume. So small a cell can't hold a shallow, hydrogen-like state. A state with no unpaired electron is spin-restricted. Some vertical levels' final states were also tried with two unpaired electrons, of parallel or opposed spins, and the lowest that is on or beside the defect counts. Each method has its own state of each charge, which is the lowest that it found before any correction, except that one with a spread carrier has to be 0.7 eV lower to count, and one with a carrier trapped elsewhere 0.5 eV. Charges that weren't tried can be lower, as the film itself can trap further carriers. A bond is any contact within 0.45 Å of the covalent radii's sum that no third atom bridges at over 80°. But two cations, or two anions, that have two N or O neighbours in common count as bonded only if they share a filled orbital near the gap. Formation energies have the Fermi level at the method's own valence edge, and exchange atoms with fcc Ag and Si. They leave out what the glass itself gained, where undoing the defect shows a gain. If the Ag held all the change, its formal valence would be the charge plus 4. An atom's spin or share is that in its Voronoi cell. Where a state lists contacts between the film's cations, two that have an N or O neighbour in common appear only if they share a filled orbital near the gap. A real bond can be missing from that list.", "charges_tried": ["0", "−1", "−2"], "charges_left_out_as_too_large_for_the_cell": ["−3"], "site": "1 of 6", "place_angstrom": [1.76, 1.75, 0.3], "bonds_of_the_Si_that_was_there_in_r2scan": "O at 1.61, O at 1.64, N at 1.67, N at 1.74 Å", "the_host_cells_atoms_by_number_of_bonds_in_r2scan": {"N": {"3": 44}, "O": {"2": 22}, "Si": {"4": 44}}, "structure_before_relaxing_made_from_the_r2scan_host": {"lattice_angstrom": [[11.022, -0.137, 0.061], [-0.137, 10.921, 0.035], [0.061, 0.035, 10.791]], "positions_angstrom": {"N1": [3.45, 0.89, 3.95], "N2": [7.99, 3.3, 9.17], "N3": [1.53, 9.65, 4.34], "N4": [6.12, 5.06, 7.89], "N5": [3.49, 0.44, 9.02], "N6": [10.26, 2.83, 3.14], "N7": [5.55, 7.4, 6.23], "N8": [6.37, 1.04, 4.39], "N9": [5.03, 4.61, 10.49], "N10": [3.64, 9.05, 10.58], "N11": [4.93, 0.68, 6.58], "N12": [4.88, 2.7, 8.5], "N13": [4.54, 2.79, 2.05], "N14": [6.62, 2.12, 0.44], "N15": [1.38, 8.79, 1.58], "N16": [0.16, 9.2, 6.72], "N17": [6.08, 4.74, 2.17], "N18": [4.64, 6.94, 9.14], "N19": [0.5, 1.02, 10.42], "N20": [4.67, 9.4, 4.94], "N21": [1.73, 7.89, 9.53], "N22": [10.86, 1.03, 7.78], "N23": [0.22, 6.28, 5.93], "N24": [6.95, 2.76, 6.6], "N25": [2.53, 2.38, 7.16], "N26": [7.3, 9.43, 4.46], "N27": [10.36, 9.59, 9.31], "N28": [8.84, 5.11, 7.34], "N29": [10.56, 7.89, 3.03], "N30": [3.05, 0.75, 0.91], "N31": [2.53, 7.8, 6.18], "N32": [8.3, 6.75, 2.13], "N33": [10.37, 7.36, 0.24], "N34": [9.1, 0.98, 10.05], "N35": [9.21, 7.87, 5.26], "N36": [0.75, 1.43, 5.12], "N37": [8.6, 5.72, 10.04], "N38": [2.05, 6.96, 3.7], "N39": [0.64, 3.85, 7.04], "N40": [9.26, 0.19, 4.24], "N41": [9.79, 4.44, 0.94], "N42": [3.1, 6.57, 0.95], "N43": [4.09, 9.12, 7.78], "N44": [10.11, 7.2, 8.21], "O45": [8.88, 10.09, 6.84], "O46": [9.87, 9.85, 1.2], "O47": [10.54, 3.34, 9.5], "O48": [2.37, 10.61, 6.56], "O49": [6.84, 0.93, 8.58], "O50": [6.06, 7.17, 3.55], "O51": [3.49, 4.93, 3.18], "O52": [5.25, 3.57, 4.64], "O53": [3.29, 4.76, 8.22], "O54": [2.64, 5.07, 5.75], "O55": [0.96, 5.16, 2.22], "O56": [7.74, 3.3, 3.99], "O57": [2.48, 2.73, 9.91], "O58": [1.22, 2.88, 1.32], "O59": [0.76, 0.7, 2.84], "O60": [7.61, 0.08, 2.02], "O61": [5.17, 0.2, 2.26], "O62": [9.73, 3.52, 5.61], "O63": [5.55, 10.76, 10.72], "O64": [5.86, 6.99, 0.84], "O65": [9.43, 5.41, 3.97], "O66": [7.38, 7.38, 8.23], "Si67": [5.92, 6.76, 7.84], "Si68": [9.25, 3.81, 4.11], "Si69": [10.39, 4.69, 6.56], "Si70": [5.65, 3.52, 0.91], "Si71": [5.9, 1.73, 7.52], "Si72": [6.59, 2.67, 4.93], "Si73": [6.59, 6.4, 2.18], "Si74": [6.31, 0.56, 1.16], "Si75": [4.82, 4.06, 3.15], "Si76": [1.79, 0.45, 4.12], "Si77": [10.37, 7.54, 6.53], "Si78": [-0.01, 8.1, 9.4], "Si79": [3.89, 10.71, 10.58], "Si80": [7.62, 0.06, 3.66], "Si81": [3.29, 2.1, 8.67], "Si82": [8.79, 9.6, 5.28], "Si83": [3.92, 1.23, 2.32], "Si84": [9.26, 6.14, 0.75], "Si85": [4.81, 4.37, 8.78], "Si86": [4.87, 0.24, 4.88], "Si87": [9.22, 4.12, 10.12], "Si88": [6.03, 8.3, 4.73], "Si89": [10.08, 10.69, 10.61], "Si90": [1.87, 6.44, 5.35], "Si91": [4.15, 8.36, 6.25], "Si92": [1.65, 9.28, 5.99], "Si93": [9.28, 7.0, 3.66], "Si94": [0.86, 2.12, 6.69], "Si95": [7.5, 4.04, 7.65], "Si96": [10.61, 1.26, 3.86], "Si97": [2.34, 4.12, 7.06], "Si98": [3.67, 10.72, 7.55], "Si99": [4.69, 6.29, 10.82], "Si100": [10.53, 1.73, 9.34], "Si101": [10.69, 8.48, 1.47], "Si102": [2.33, 8.04, 0.41], "Si103": [8.66, 6.42, 8.5], "Si104": [7.6, 1.76, 9.76], "Si105": [0.05, 3.86, 1.82], "Si106": [10.28, 10.24, 7.7], "Si107": [1.23, 8.39, 3.25], "Si108": [2.42, 5.86, 2.42], "Si109": [3.47, 8.23, 9.07], "Ag110": [1.76, 1.75, 0.3]}}, "gap_in_hse06_ev": 5.14, "gap_in_r2scan_ev": 4.16, "levels": [{"charges": "0/−1", "above_valence_edge_in_hse06_ev": null, "below_conduction_edge_in_hse06_ev": null, "above_valence_edge_in_r2scan_ev": 0.94, "notes_on_hse06": ["Here there is no value, as our model of point charges can't reliably place the carriers of charge 0."]}, {"charges": "−1/−2", "above_valence_edge_in_hse06_ev": 3.88, "below_conduction_edge_in_hse06_ev": 1.25, "above_valence_edge_in_r2scan_ev": 2.9, "notes_on_hse06": ["Here the spin changes on the atoms beside the Ag, and hardly on the Ag itself."]}], "vertical_levels": [{"from_charge": "−1", "to_charge": "0", "above_valence_edge_in_hse06_ev": 0.81, "below_conduction_edge_in_hse06_ev": 4.33}], "states_in_hse06": [{"charge": "0", "unpaired_electrons": 1, "carriers": "some trapped elsewhere in the film", "lowest_of_the_charges_tried_at_fermi_levels": "unknown, as one charge has no reliable energy", "formation_energy_in_r2scan_ev": 7.18, "bonds_of_the_added_Ag": "N at 2.05, O at 2.30, O at 2.38, O at 2.52 Å", "new_bonds_between_anions": ["N19–N22 at 1.36 Å"], "atoms_with_most_spin": [{"atom": "N19", "spin": 0.47, "from_the_added_atom_angstrom": 2.8, "bonds": "N at 1.36, Si at 1.79, Si at 1.94 Å"}, {"atom": "N22", "spin": 0.34, "from_the_added_atom_angstrom": 3.8, "bonds": "N at 1.36, Si at 1.81, Si at 1.82 Å"}], "trapped_pairs": [{"what": "two holes, in a new bond", "mainly_on": [{"atom": "N19", "from_the_added_atom_angstrom": 2.8, "bonds": "N at 1.36, Si at 1.79, Si at 1.94 Å"}, {"atom": "N22", "from_the_added_atom_angstrom": 3.8, "bonds": "N at 1.36, Si at 1.81, Si at 1.82 Å"}]}], "other_minima": [{"uncorrected_energy_over_this_in_hse06_ev": 0.1, "unpaired_electrons": 1}], "unpaired_electrons_tried_in_either_method": [1, 3], "starts": {"HSE06": 3, "r²SCAN": 20}, "largest_force_ev_per_angstrom": 0.016, "relaxed_positions_of_atoms_that_moved_over_0.15_angstrom": {"N2": [8.15, 3.26, 9.16], "N19": [-0.07, 1.29, 9.22], "N22": [11.11, 0.84, 7.97], "N29": [10.44, 8.06, 2.96], "N30": [3.36, 0.61, 0.9], "N31": [2.56, 7.73, 6.04], "N34": [8.47, 0.64, 10.49], "N38": [1.77, 6.82, 3.6], "N41": [9.58, 4.53, 1.03], "O46": [10.17, 10.11, 0.97], "O47": [10.72, 3.93, 9.54], "O55": [1.14, 4.72, 1.98], "O57": [2.18, 2.81, 9.71], "O58": [0.22, 2.59, 0.7], "O60": [7.83, 0.13, 2.11], "O61": [5.51, 0.35, 2.25], "O63": [5.72, 10.64, 10.72], "Si74": [6.64, 0.54, 1.04], "Si79": [4.08, 10.65, 10.6], "Si83": [4.11, 1.18, 2.26], "Si84": [9.13, 6.23, 0.78], "Si89": [9.74, 10.79, 10.31], "Si100": [11.61, 2.66, 9.98], "Si101": [10.66, 8.61, 1.38], "Si105": [-0.18, 3.78, 1.75], "Si106": [10.35, 10.09, 7.65], "Ag110": [1.34, 0.33, 0.64]}}, {"charge": "−1", "unpaired_electrons": 0, "carriers": "on or beside the defect", "lowest_of_the_charges_tried_at_fermi_levels": "unknown, as one charge has no reliable energy", "formation_energy_in_r2scan_ev": 8.12, "correction_included_in_hse06_ev": 0.13, "bonds_of_the_added_Ag": "N at 2.08, O at 2.39, O at 2.51, O at 2.51 Å", "new_bonds_between_anions": ["N19–N22 at 1.48 Å"], "unpaired_electrons_tried_in_either_method": [0, 2], "starts": {"HSE06": 1, "r²SCAN": 23}, "largest_force_ev_per_angstrom": 0.043, "relaxed_positions_of_atoms_that_moved_over_0.15_angstrom": {"N1": [3.57, 0.82, 3.9], "N2": [8.18, 3.26, 9.15], "N19": [-0.13, 1.29, 9.3], "N22": [11.09, 0.82, 7.93], "N29": [10.43, 8.07, 2.95], "N30": [3.37, 0.54, 0.95], "N31": [2.57, 7.73, 6.03], "N34": [8.39, 0.61, 10.54], "N38": [1.78, 6.83, 3.6], "N41": [9.58, 4.54, 1.04], "O46": [10.12, 10.12, 0.96], "O47": [10.74, 3.95, 9.56], "O54": [2.57, 4.97, 5.67], "O55": [1.13, 4.74, 1.99], "O57": [2.16, 2.82, 9.7], "O58": [0.22, 2.6, 0.72], "O60": [7.88, 0.13, 2.14], "O61": [5.59, 0.37, 2.23], "O63": [5.74, 10.62, 10.71], "Si74": [6.74, 0.52, 0.99], "Si79": [4.1, 10.64, 10.61], "Si83": [4.17, 1.15, 2.25], "Si84": [9.14, 6.24, 0.77], "Si89": [9.74, 10.85, 10.3], "Si100": [11.57, 2.61, 9.97], "Si101": [10.65, 8.64, 1.37], "Si105": [-0.18, 3.79, 1.75], "Ag110": [1.36, 0.37, 0.48]}}, {"charge": "−2", "unpaired_electrons": 1, "carriers": "on or beside the defect", "lowest_of_the_charges_tried_at_fermi_levels": "unknown, as one charge has no reliable energy", "formation_energy_in_r2scan_ev": 11.02, "correction_included_in_hse06_ev": 0.79, "bonds_of_the_added_Ag": "N at 2.07, N at 2.19, O at 2.51 Å", "atoms_with_most_spin": [{"atom": "N19", "spin": 0.45, "from_the_added_atom_angstrom": 2.2, "bonds": "Si at 1.66, Si at 1.70, Ag at 2.19 Å"}, {"atom": "N22", "spin": 0.41, "from_the_added_atom_angstrom": 4.0, "bonds": "Si at 1.66, Si at 1.66 Å"}], "unpaired_electrons_tried_in_either_method": [1], "starts": {"HSE06": 1, "r²SCAN": 23}, "largest_force_ev_per_angstrom": 0.037, "relaxed_positions_of_atoms_that_moved_over_0.15_angstrom": {"N1": [3.6, 0.81, 3.89], "N2": [8.19, 3.22, 9.15], "N8": [6.45, 1.06, 4.52], "N19": [-0.08, 1.22, 9.93], "N22": [11.02, 0.82, 7.66], "N30": [3.38, 0.47, 1.0], "N34": [8.32, 0.52, 10.55], "N36": [0.88, 1.47, 5.07], "N40": [9.35, 0.18, 4.37], "N41": [9.59, 4.5, 1.05], "O46": [9.94, 9.95, 1.07], "O47": [10.76, 3.81, 9.6], "O57": [2.2, 2.81, 9.67], "O58": [0.67, 2.88, 0.92], "O60": [7.92, 0.25, 2.18], "O61": [5.62, 0.32, 2.23], "O63": [5.73, 10.61, 10.72], "Si74": [6.78, 0.51, 0.98], "Si79": [4.11, 10.63, 10.62], "Si83": [4.21, 1.11, 2.25], "Si89": [9.71, 10.78, 10.43], "Si100": [11.66, 2.56, 10.17], "Si105": [-0.13, 3.89, 1.84], "Ag110": [1.4, 0.32, 0.43]}}]}